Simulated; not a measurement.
{"formula": "K2NaTlF6", "space_group": "Fm-3m", "property": "surface energy and band edges", "of": {"face": "(1 0 0)", "termination": "half a plane of K2F2, with NaTlF4 at 2.16 Å beneath it as cut"}, "method": {"name": "r²SCAN on a slab, with HSE06 for the band edges that are marked so", "program": "dft", "known_error": "In our tests on ten faces, ionisation energies were on average 0.4 eV off in HSE06 and 0.8 in r²SCAN, and up to 1.1 and 1.7 too low (MgO), and seven faces' affinities 0.3 and 0.4 eV off on average, and up to 0.9 and 1.2; the surface energy is untested."}, "notes": ["The band edges are the crystal's own, and leave out the face's states in the gap.", "The cut leaves half of one plane on each side, and a face that ends in a whole plane can have very different values.", "The cut breaks 31.8 K–F (3.07 Å) and 5.3 Na–F (2.20 Å) bonds per nm², for the two new faces together.", "The slab is bare and stoichiometric. A learned potential (PET-OMat) chose its cut and starting positions, from which r²SCAN relaxed it, with its middle held. A reconstruction may have been missed.", "The remaining notes are on the crystal's structure and ground state.", "A real form can lie above another if it is made at high pressure or temperature. DFT can also misrank two forms, as r²SCAN puts rutile above anatase, and hcp Co above bcc.", "The gap of a halide in r²SCAN is typically 25 to 35% too narrow, by our tests."], "caution": "Some of these results are doubtful; see the notes after them.", "structure": {"cell": {"a": 8.694}, "sites": [["K", "8c", 0.25, 0.25, 0.25], ["Na", "4a", 0, 0, 0], ["Tl", "4b", 0.5, 0.5, 0.5], ["F", "24e", 0.2525, 0, 0]], "relaxed_in": "r²SCAN", "starting_structure": "a calculated one from the Materials Project", "slab": {"atoms": 50, "thickness_A": 21.7, "surface_cell": {"a": 6.15, "b": 6.15, "gamma": 90.0}}}, "values": {"surface_energy_J_per_m2": null, "ionisation_energy_eV": 7.28, "electron_affinity_eV": 2.86, "ionisation_energy_hse06_eV": 8.24, "electron_affinity_hse06_eV": 2.54, "gap_at_face_eV": 4.3, "filled_surface_states_above_valence_top_eV": 0.12, "tensile_surface_stress_averaged_over_directions_N_per_m": 0.0, "outer_atoms_move_out_from_slab_middle_A": {"F": 0.06, "K": -0.47}}, "ground_state": {"method": "r²SCAN", "program": "dft", "energy_above_hull_meV_per_atom": 21, "magnetic_order": "none"}, "notes_on_the_results": {"notes": ["Relaxed in a learned potential, the crystal would itself distort in this face's cell. That may have lowered the surface energy by up to 0.18 J/m², so it isn't given as a value. The slab's free planes may have distorted too, so its other values are less sure.", "The values leave out spin–orbit coupling, which takes the crystal's gap from 4.42 to 4.40 eV, and can move both band edges.", "The remaining notes are on the crystal's structure and ground state.", "Another structure of this formula, one from Alexandria in space group P2_1/c, lies 21 meV per atom below the crystal."]}, "run_times": {"this_property": ["The learned potential PET-OMat, first guess at the structure, which DFT may not use (10 atoms): 9 s on 4 vCPUs (AMD EPYC).", "The learned potential PET-OMat, screening and relaxations of candidate slabs, 4 runs (at most 128 atoms): from 2.2 min (1 face) to 7.6 min (8 faces) on 16 vCPUs (AMD EPYC), summing to 17 min.", "r²SCAN single point, 7 runs (cell with vacuum): from 15 s (50 atoms, 16 k-points) to 2.1 min (90 atoms, 9 k-points) on 16 vCPUs, summing to 5.6 min.", "r²SCAN single point, 6 runs: from 6 s (10 atoms, 96 k-points) to 24 s (30 atoms, 16 k-points, cell with vacuum) on 4 vCPUs (AMD EPYC), summing to 76 s.", "r²SCAN relaxation in a fixed cell, 7 runs (cell with vacuum): from 15 s (30 atoms, 9 k-points, 5 steps) to 2.2 min (90 atoms, 4 k-points, 11 steps) on 16 vCPUs (Intel Xeon), summing to 6.0 min.", "r²SCAN single point with band energies, 3 runs (cell with vacuum): from 39 s (50 atoms, 16 k-points, bands at 16 k-points) to 2.1 min (90 atoms, 9 k-points, bands at 15 k-points) on 16 vCPUs (Intel Xeon), summing to 4.0 min.", "r²SCAN single point with band energies, 2 runs (10 atoms, bands at 1 k-point): 4 s (3×3×3 k-mesh) and 4 s (4×4×4 k-mesh) on 4 vCPUs (AMD EPYC).", "HSE06 single point (10 atoms, 3×3×3 k-mesh): 7 s on 16 vCPUs (AMD EPYC).", "HSE06 single point (30 atoms, 4 k-points, cell with vacuum): 27 s on 16 vCPUs (Intel Xeon).", "Together these used 9.0 vCPU-hours.", "These runs were for 4 cuts of its faces together."]}}